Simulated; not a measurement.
{"material": "amorphous Ta₅₇Ga₃₁Hf₁₂ oxide", "family": "optical oxide films and glasses", "design": {"base": "Ta", "second": "Hf", "second_percent": 12, "third": "Ga", "third_percent": 31, "fourth": null, "fourth_percent": 0}, "nominal_atomic_percent": {"Ga": 9.9, "Hf": 3.83, "O": 68.05, "Ta": 18.21}, "method": "One cell of this glass, which learned potentials quenched from the melt and DFT then relaxed. One cell's values scatter about the glass's. Springs kept the hot anions from pairing. So fast a quench leaves more disorder than a real glass has, and the composition may really crystallise or unmix. VASP then calculated the cells in r²SCAN+rVV10 at one k-point, without spin. A cell counts as relaxed if no force is over 0.15 eV/Å. A learned potential proposes how the ions follow a strain or a field, and directions in which it slides are pinned. That can leave one cell's modulus a fifth too high. The moduli are Voigt's averages, an upper bound. Neighbours are counted within 1.32 times the cation's usual distance to its three nearest anions, and their means are over the cations. The mean bond length averages each kind of bond's median. The formation energy is from the elements' crystals and molecules, whose runs had their own cutoff and k-meshes, with no correction. The electrons' responses are plain r²SCAN's. The spectrum is of independent electrons on a finer mesh, with the empty bands raised by HSE06's shift. Tauc's line is fitted where α is 30,000 to 200,000 per cm, and no gap is given where it ends well below the cells' lowest transitions. The index is at 633 nm, from ε∞ in a finite field, with that spectrum's dispersion.", "check_against_measurements": {"summary": "Against measurements on dense films and bulk glasses of oxides and oxynitrides, this method's mean error, and its root-mean-square error in a change, were: density 1% low and 5% (45 cases); Young's modulus 18% low and 21% (29 cases); index 1% high and 3% (34 cases); dielectric constant κ 3% low and 37% (76 cases); Tauc gap 13% low and 23% (31 cases, and 1 with no value). Over amorphous materials of all sorts, they were 1% high and 2% for 50 bond lengths, and 1% high and 13% for 53 coordination numbers. No formation energy or thermal conductivity was compared.", "properties": {"density": {"bar": "met", "least_change_taken_as_resolved": "12%"}, "Young's modulus": {"bar": "missed, with an error in a change of 21% (23% among films), against a bar of 11% and 64% for predicting no change", "least_change_taken_as_resolved": "26%"}, "refractive index": {"bar": "missed, with an error in a change of 4.1% among films, against a bar of 3.5% and 19% for predicting no change", "least_change_taken_as_resolved": "7%"}, "dielectric constant κ": {"bar": "missed, with an error in a change of 37% (45% among films), against a bar of 15% and 90% for predicting no change", "least_change_taken_as_resolved": "57%"}, "Tauc gap": {"bar": "missed, with an error in a change of 23%, against a bar of 9% and 39% for predicting no change", "least_change_taken_as_resolved": "26%"}, "mean bond length": {"bar": "missed, with an error in a change of 2.7% among films, against a bar of 2% and 22% for predicting no change", "least_change_taken_as_resolved": "4%"}, "mean coordination number": {"bar": "missed, with an error in a change of 13% (15% among films), against a bar of 10% and 69% for predicting no change", "least_change_taken_as_resolved": "17%"}}}, "atoms_in_the_cell": {"Ga": 10, "Hf": 4, "O": 68, "Ta": 18}, "density_g_per_cm3": 7.105, "youngs_modulus_gpa": 92.257, "mean_coordination": 5.344, "mean_bond_length_angstrom": 1.965, "formation_energy_ev_per_atom": -2.815, "static_dielectric_constant": 14.911, "refractive_index": 2.001, "tauc_gap_ev": 5.008, "bulk_modulus_gpa": 68.959, "shear_modulus_gpa": 36.122, "electronic_dielectric_constant": 3.867, "hse06_gap_between_levels_at_gamma_ev": 4.888, "failures": [], "structure_from_the_learned_potential": {"cubic_cell_side_angstrom": 11.094, "positions_angstrom": {"Ga": [[7.267, 10.603, 0.007], [8.391, 0.779, 8.974], [7.784, 3.45, 8.228], [4.877, 2.844, 3.798], [0.019, 2.408, 5.097], [2.415, 8.674, 7.857], [8.017, 2.47, 0.446], [2.568, 3.369, 5.898], [10.963, 2.91, 8.184], [5.901, 10.708, 3.949]], "Hf": [[9.918, 4.492, 2.003], [10.7, 0.796, 0.29], [4.832, 1.135, 1.137], [2.962, 9.23, 2.671]], "O": [[7.05, 0.0, 5.306], [9.132, 6.552, 6.189], [8.256, 7.578, 9.36], [3.828, 4.42, 9.613], [3.671, 10.963, 2.107], [9.395, 10.649, 7.643], [5.55, 1.257, 3.25], [1.151, 3.845, 9.062], [5.484, 9.376, 7.204], [5.928, 4.228, 3.331], [3.123, 7.93, 6.283], [8.064, 1.735, 7.337], [2.054, 8.501, 1.042], [9.768, 10.356, 4.832], [2.965, 5.084, 7.014], [9.39, 1.915, 4.963], [9.544, 4.045, 7.636], [9.969, 10.942, 2.022], [9.195, 7.972, 3.749], [1.162, 1.058, 1.683], [7.097, 10.524, 9.201], [6.365, 6.448, 0.243], [0.002, 3.276, 3.262], [2.943, 2.389, 7.501], [3.663, 2.105, 10.666], [2.471, 4.56, 4.337], [6.853, 6.592, 2.787], [6.77, 7.782, 5.205], [1.826, 1.994, 4.618], [3.619, 2.704, 2.332], [0.89, 9.518, 7.352], [10.288, 1.598, 9.295], [11.029, 7.453, 10.253], [1.054, 9.577, 3.408], [9.014, 11.083, 10.684], [5.671, 3.539, 7.809], [4.188, 5.355, 1.497], [0.55, 3.822, 6.195], [7.314, 5.021, 9.085], [5.253, 10.598, 11.021], [5.421, 8.237, 9.63], [4.559, 9.47, 4.464], [2.665, 7.338, 3.504], [5.438, 3.38, 0.664], [0.308, 1.396, 6.992], [7.703, 8.83, 0.515], [9.866, 2.621, 0.832], [0.685, 6.417, 5.423], [9.16, 6.039, 0.625], [4.471, 3.355, 5.484], [7.667, 2.374, 9.761], [3.318, 10.018, 8.682], [4.569, 8.262, 1.757], [5.622, 6.5, 7.606], [6.756, 9.604, 2.768], [10.365, 8.394, 1.418], [9.059, 5.164, 3.643], [0.624, 10.773, 9.957], [2.564, 7.242, 8.922], [1.664, 3.651, 1.138], [5.089, 0.914, 8.592], [0.422, 6.101, 8.082], [7.866, 4.043, 1.4], [2.178, 5.692, 10.893], [0.333, 5.87, 1.876], [7.072, 5.003, 5.679], [6.944, 1.065, 1.009], [4.59, 6.246, 5.197]], "Ta": [[8.194, 6.631, 4.519], [5.444, 4.944, 6.396], [10.623, 5.51, 6.643], [5.056, 8.221, 5.866], [6.138, 4.894, 1.638], [8.704, 0.465, 5.905], [1.072, 7.025, 0.618], [9.306, 7.683, 11.05], [1.666, 2.479, 2.666], [4.265, 2.509, 8.742], [2.223, 5.414, 8.791], [10.331, 9.544, 3.158], [5.137, 10.034, 9.094], [3.397, 4.044, 0.446], [2.543, 6.312, 4.969], [6.615, 6.705, 9.372], [0.11, 10.969, 8.165], [6.346, 8.104, 1.755]]}}, "structure_relaxed_by_dft": {"cubic_cell_side_angstrom": 11.039, "positions_angstrom": {"Ga": [[7.234, 10.541, 0.045], [8.35, 0.754, 8.941], [7.726, 3.43, 8.195], [4.858, 2.847, 3.778], [11.018, 2.361, 5.076], [2.388, 8.65, 7.773], [8.014, 2.467, 0.473], [2.539, 3.339, 5.892], [10.908, 2.905, 8.121], [5.87, 10.649, 3.925]], "Hf": [[9.94, 4.467, 1.988], [10.678, 0.766, 0.288], [4.821, 1.156, 1.135], [2.976, 9.204, 2.693]], "O": [[6.997, 11.012, 5.315], [9.08, 6.576, 6.176], [8.21, 7.557, 9.253], [3.814, 4.421, 9.584], [3.653, 10.947, 2.135], [9.331, 10.56, 7.631], [5.543, 1.265, 3.228], [1.152, 3.82, 9.022], [5.437, 9.34, 7.194], [5.916, 4.225, 3.329], [3.085, 7.868, 6.205], [8.023, 1.729, 7.309], [2.094, 8.509, 1.021], [9.746, 10.302, 4.825], [2.978, 5.032, 6.984], [9.265, 1.917, 4.896], [9.476, 4.047, 7.6], [9.906, 10.868, 2.008], [9.143, 7.924, 3.704], [1.169, 1.025, 1.677], [7.04, 10.454, 9.167], [6.364, 6.418, 0.249], [11.03, 3.22, 3.271], [2.892, 2.315, 7.479], [3.588, 2.122, 10.645], [2.456, 4.486, 4.281], [6.845, 6.544, 2.774], [6.728, 7.754, 5.151], [1.82, 1.942, 4.623], [3.609, 2.709, 2.301], [0.862, 9.47, 7.233], [10.292, 1.572, 9.246], [11.031, 7.484, 10.151], [1.061, 9.521, 3.408], [8.975, 11.022, 10.635], [5.625, 3.517, 7.786], [4.174, 5.353, 1.494], [0.534, 3.795, 6.169], [7.252, 5.009, 9.03], [5.219, 10.536, 11.01], [5.358, 8.195, 9.633], [4.519, 9.412, 4.437], [2.633, 7.265, 3.418], [5.422, 3.363, 0.639], [0.189, 1.372, 6.883], [7.711, 8.766, 0.504], [9.87, 2.607, 0.813], [0.677, 6.371, 5.368], [9.212, 5.977, 0.54], [4.455, 3.325, 5.475], [7.651, 2.366, 9.731], [3.264, 10.018, 8.612], [4.568, 8.229, 1.771], [5.569, 6.523, 7.531], [6.772, 9.57, 2.749], [10.375, 8.32, 1.377], [9.069, 5.128, 3.646], [0.612, 10.644, 9.906], [2.59, 7.232, 8.854], [1.596, 3.661, 1.185], [5.065, 0.936, 8.635], [0.425, 6.091, 8.037], [7.871, 4.049, 1.42], [2.112, 5.674, 10.835], [0.376, 5.877, 1.959], [7.044, 4.997, 5.655], [6.919, 1.075, 1.024], [4.567, 6.196, 5.14]], "Ta": [[8.149, 6.57, 4.491], [5.399, 4.911, 6.363], [10.55, 5.496, 6.603], [5.035, 8.158, 5.859], [6.119, 4.868, 1.618], [8.656, 0.461, 5.884], [1.038, 7.067, 0.674], [9.295, 7.64, 10.912], [1.672, 2.44, 2.686], [4.204, 2.52, 8.73], [2.198, 5.416, 8.767], [10.28, 9.484, 3.157], [5.086, 9.996, 9.071], [3.33, 4.052, 0.47], [2.524, 6.255, 4.895], [6.558, 6.694, 9.311], [0.106, 10.897, 8.114], [6.344, 8.061, 1.74]]}}, "run_times": ["melt and quench on the learned potential PET-MAD-S 1.6, 2 runs (100 atoms): 7,880 to 9,189 s each on 4 vCPUs (AMD EPYC).", "r²SCAN+rVV10 relaxation in VASP, 6 runs (97 to 101 atoms): 719 to 5,386 s each on 16 vCPUs (AMD EPYC, Intel Xeon).", "r²SCAN response to a field in VASP, 4 runs (97 to 100 atoms): 1,917 to 2,925 s each on 16 vCPUs (AMD EPYC, Intel Xeon).", "r²SCAN+rVV10 force constants in VASP, 4 runs (97 to 100 atoms): 1,024 to 1,489 s each on 16 vCPUs (AMD EPYC, Intel Xeon).", "r²SCAN+rVV10 elastic constants in VASP, 6 runs (97 to 101 atoms): 1,831 to 3,089 s each on 16 vCPUs (AMD EPYC, Intel Xeon).", "HSE06 levels in VASP, 4 runs (97 to 100 atoms): 267 to 425 s each on 16 vCPUs (AMD EPYC, Intel Xeon).", "r²SCAN optical spectrum in VASP, 4 runs (97 to 100 atoms): 642 to 1,072 s each on 16 vCPUs (AMD EPYC, Intel Xeon).", "melt and quench on the learned potential PET-MAD-S 1.6 (with VASP's single points, to correct its pressure), 4 runs (97 to 101 atoms): 6,097 to 8,387 s each on 4 vCPUs (AMD EPYC, Intel Xeon).", "r²SCAN response to a field in VASP (again, by damped steps, as the Born charges had missed their sum rule) (97 atoms): 3,124 s on 16 vCPUs (AMD EPYC)."]}